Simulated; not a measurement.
{"formula": "Ag3NbTe4", "space_group": "P-43m", "property": "dielectric response", "method": {"name": "r²SCAN perturbation theory for the field, and r²SCAN+rVV10 finite displacements for the vibrations, at 0 K", "program": "dft", "known_error": "In our tests against measurements, in r²SCAN, electronic permittivities over 5, in transition metals' compounds, were typically 16% too high (12 crystals), and static ones under 20 in those compounds were 13% off (10, mostly measured at room temperature)."}, "notes": ["In our tests on crystals that have gaps under 1.5 eV and no Pb or Bi, the electronic permittivity was up to 40% off.", "The indices and the reflectance, at normal incidence, hold well below the gap and above the vibrations, and the polarisability is by Clausius and Mossotti's relation.", "Tensors have x along a and y in the plane of a and b, and a Born tensor is that of the atom at its site's listed position, with a row for each direction of the field.", "The listed frequencies are harmonic, at Γ and transverse, with each degenerate set given once. Stability away from Γ wasn't calculated.", "The static permittivity is for a cell that keeps its shape, so it leaves out any part from a piezoelectric strain.", "The values leave out spin–orbit coupling.", "The remaining notes are on the crystal's structure and ground state.", "r²SCAN+rVV10 puts Cu's and Ag's filled d levels too high, so such a compound's gap is typically 0.6 to 1.1 eV too narrow, and can close."], "structure": {"cell": {"a": 6.336}, "sites": [["Ag", "3c", 0, 0.5, 0.5], ["Nb", "1b", 0.5, 0.5, 0.5], ["Te", "4e", 0.2533, 0.2533, 0.2533]], "relaxed_in": "r²SCAN+rVV10", "starting_structure": "a calculated one, made by putting other elements into a structure from the Materials Project or the Crystallography Open Database and relaxing it with the learned potential PET-OMat"}, "values": {"static_permittivity": 7.74, "electronic_permittivity": 7.21, "ionic_permittivity": 0.53, "refractive_index": 2.69, "principal_refractive_indices": [2.686, 2.686, 2.686], "birefringence": 0.0, "reflectance_below_the_gap": 0.209, "electronic_polarisability_Å3_per_formula_unit": 41.0, "static_permittivity_tensor": [[7.74, 0, 0], [0, 7.74, 0], [0, 0, 7.74]], "electronic_permittivity_tensor": [[7.21, 0, 0], [0, 7.21, 0], [0, 0, 7.21]], "born_charges_e": [{"site": "Ag", "mean": 0.33, "tensor": [[0.41, 0, 0], [0, 0.3, 0], [0, 0, 0.3]]}, {"site": "Nb", "mean": 1.12}, {"site": "Te", "mean": -0.53, "tensor": [[-0.53, -0.64, -0.64], [-0.64, -0.53, -0.64], [-0.64, -0.64, -0.53]]}], "infrared_active_frequencies_cm-1": [83, 116, 153, 234], "permittivity_that_each_adds": [0.38, 0.02, 0.0, 0.13], "other_optical_frequencies_cm-1": [36, 134, 151, 160], "highest_polar_longitudinal_frequency_cm-1": 236}, "ground_state": {"method": "r²SCAN+rVV10", "program": "dft", "energy_above_hull_meV_per_atom": 9, "magnetic_order": "none"}, "notes_on_the_results": {"notes": ["Of the 0.53 that the ions add to the mean permittivity, 0.38 comes from the vibration at 83 cm⁻¹ (kinetic energy 53% Te and 42% Ag) and 0.13 from that at 234 cm⁻¹ (69% Nb and 27% Te). The polar vibrations' mean frequency, weighted by what each adds and taken over inverse squares, is 95 cm⁻¹.", "The lowest optical vibration's kinetic energy is 56% Ag and 44% Te, and the highest one's 69% Nb and 27% Te."]}, "run_times": {"this_property": ["r²SCAN+rVV10 finite-difference Γ-point phonons with their ground state (8 atoms, 54 k-points): 23 s on 16 vCPUs (AMD EPYC).", "r²SCAN DFPT permittivity and Born charges with their ground state (8 atoms, 54 k-points, further k-points of its own for the field's response): 31 s on 4 vCPUs (AMD EPYC).", "Together these used 8.2 vCPU-minutes."]}}